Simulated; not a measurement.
{"formula": "CuAlTe2", "space_group": "Pm", "property": "piezoelectric response", "method": {"name": "r²SCAN+rVV10, from the Berry phases and stresses of strained cells, the Born charges and the vibrations at Γ, at 0 K, with the response to a field in r²SCAN", "program": "dft", "known_error": "In our tests of r²SCAN on three crystals like wurtzite, d₃₃ was 2 to 20% from the measured one, and a soft crystal's coefficients, or those whose electrons' and atoms' parts largely cancel, can be much further off."}, "notes": ["The coefficients are the independent ones of one domain, in Voigt's notation, with x along a and y in the plane of a and b. e is for a held strain, and d for a free crystal.", "The values leave out spin–orbit coupling.", "The remaining notes are on the crystal's structure and ground state.", "r²SCAN+rVV10 puts Cu's and Ag's filled d levels too high, so such a compound's gap is typically 0.6 to 1.1 eV too narrow, and can close.", "With spin–orbit coupling a gap in r²SCAN+rVV10 is usually too narrow, so it needn't be nearer the real one than the gap without."], "caution": "Some of these results are doubtful; see the notes after them.", "structure": {"cell": {"a": 4.091, "b": 4.085, "c": 6.309, "beta": 90.81}, "sites": [["Cu", "1a", 0, 0, 0], ["Al", "1b", 0.4561, 0.5, 0.9987], ["Te", "1a", 0.4845, 0, 0.7301], ["Te", "1b", 0.9565, 0.5, 0.2677]], "relaxed_in": "r²SCAN+rVV10", "starting_structure": "a calculated one from the Alexandria database"}, "values": {"largest_longitudinal_e_C_per_m2": 0.19, "largest_longitudinal_d_pC_per_N": null, "largest_shear_d_pC_per_N": null, "size_of_hydrostatic_d_pC_per_N": 0.8, "largest_longitudinal_g_mV_m_per_N": null, "largest_thickness_coupling_k2_percent": 0.7, "largest_shear_thickness_coupling_k2_percent": null, "largest_clamped_film_e31f_C_per_m2": null, "largest_harvesting_figure_GPa": null, "e_C_per_m2": {"e11": -0.11, "e12": -0.12, "e13": 0.02, "e15": 0.11, "e24": -0.22, "e26": -0.07, "e31": 0.01, "e32": 0.0, "e33": 0.0, "e35": -0.01}, "d_pC_per_N": null, "elastic_constants_GPa": {"C11": 86.9, "C12": -0.6, "C13": 12.0, "C22": 95.9, "C23": 11.6, "C33": 23.1, "C44": 7.4, "C55": 12.3, "C66": 0.8, "C15": 4.2, "C25": 1.6, "C35": -0.5, "C46": -1.4}}, "ground_state": {"method": "r²SCAN+rVV10", "program": "dft", "energy_above_hull_meV_per_atom": 55, "magnetic_order": "none"}, "notes_on_the_results": {"notes": ["The longitudinal e is largest in size along (x, y, z) = (0.25, 0.83, 0.50), at −0.19 C/m². Of that, +0.14 comes from the electrons with the atoms held, and −0.33 from the atoms' shifts, to which the vibration at 258 cm⁻¹ (85% Al and 14% Te, by kinetic energy) gives −0.42.", "A plate's most nearly longitudinal thickness vibration has a coupling k² of up to 0.7%, with the plate's normal along (x, y, z) = (0.36, 0.59, 0.72). Along it, the static permittivity with the cell held is 9.2, and the stiffness against stretching is 34 GPa. A shear thickness vibration's k² is too unsure to count as a result, since a small error in the forces would change it by more than a quarter.", "A clamped film's transverse coefficient e₃₁,f is too unsure to count as a result, since a small error in the forces would change it by more than a quarter.", "The strain coefficients d are too unsure to count one by one, since together they would change by more than a quarter with C₁₁, C₂₂, … C₆₆ each 1 GPa stiffer and the vibrations stiffer by their likely error. Most of that change comes from the elastic constants. So stiffened, the largest longitudinal d would be 20.0 pC/N, a plate's largest voltage coefficient g would be 189 mV m/N and the largest shear coefficient would be 51.7 pC/N. The hydrostatic coefficient, which is the polarisation that an equal pressure on all sides gives, is less sensitive, and is 0.8 pC/N in size.", "Those oversensitive figures came out as follows: the shear k² 17.5%, e₃₁,f 0.74 C/m², e₃₁,f²/ε 4.3 GPa, the largest longitudinal d 85.6 pC/N, a plate's largest g 686.5 mV m/N and the largest shear coefficient 221.1 pC/N.", "The stiffness against its softest strain is too small, or too uncertain, to tell whether the structure is mechanically stable.", "The remaining notes are on the crystal's structure and ground state.", "The crystal lies 55 meV per atom above another structure of this formula, a measured one (COD 1542203) in space group I-42d."]}, "run_times": {"this_property": ["r²SCAN+rVV10 finite-difference Γ-point phonons with their ground state (4 atoms, 216 k-points): 34 s on 16 vCPUs (AMD EPYC).", "r²SCAN DFPT permittivity and Born charges with their ground state (4 atoms, 216 k-points, 1,000-point k-mesh for the density and further k-points of its own for the field's response): 34 s on 16 vCPUs (AMD EPYC).", "r²SCAN+rVV10 single point with Berry-phase polarisation, 9 runs (4 atoms, 384 k-points): 25 to 69 s each on 4 vCPUs (AMD EPYC), summing to 7.2 min.", "Together these used 47 vCPU-minutes."]}}